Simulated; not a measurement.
{"title": "Selective deposition: MoO₂Cl₂ [dichlorodioxomolybdenum] on a layer of the inhibitor BuSH [butanethiol] on amorphous TiO₂ with 4.1 OH per nm²", "layer": {"each_molecule_binds_by": "BuSH + OH* → C₄H₉S* + H₂O", "molecules_in_the_full_cell": 4, "molecules_per_nm2": 2.7, "note": "The layer is taken as given here, whether or not it would form and last at a process's temperature."}, "notation": "A star marks what is bound to the surface, and an inhibitor's group is written as its formula in square brackets.", "series": [{"series": "Selective deposition: MoO₂Cl₂ [dichlorodioxomolybdenum] on a layer of BuSH [butanethiol] on each surface", "what_changes": "the surface"}, {"series": "Selective deposition: each precursor on a layer of BuSH [butanethiol] on amorphous TiO₂ with 4.1 OH per nm²", "what_changes": "the precursor"}, {"series": "Selective deposition: MoO₂Cl₂ [dichlorodioxomolybdenum] on a layer of each inhibitor on amorphous TiO₂ with 4.1 OH per nm²", "what_changes": "the inhibitor"}], "method": {"slab": "The slab is a free film of fixed area, which a learned potential quenched from the melt and r²SCAN+rVV10 relaxed. Its lower part is held, and its back is bare. r²SCAN+rVV10 chose the places of three split water molecules on top, and found none of the potential's annealed forms lower. Learned potentials proposed the layer's packing. For this record DFT relaxed all but the 47 held atoms of the slab's 165 (Ti₃₆C₁₆H₃₈S₄O₇₁), in a periodic cell of 13.00 by 13.00 Å at 120° (1.46 nm²) that is 30 Å high. Those atoms and that height are the full layer's.", "dft": "Plane-wave PAW DFT, with a cutoff of 540 eV (around which the plane waves fade out), the Γ point alone, Gaussian smearing of 0.01 eV and a dipole correction. Each gas is one molecule in a box, at the same cutoff. Structures were converged on r²SCAN+rVV10's own forces, to 0.05 eV/Å, or at worst 0.1, unless a doubt says otherwise, by our optimiser, in which a learned potential only chooses the next point. Each energy is then a single point with a search for lower electronic states, magnetic ones included. The values in HSE06-D3(BJ), optB88-vdW, rev-vdW-DF2 and ωB97M-V are such single points on r²SCAN+rVV10's structures, and not those methods' own minima or saddles.", "search": "The structures were proposed by the potential PET-MAD (PET-MAD-S 1.6, learned from r²SCAN without spin), with D3(BJ) added. For binding, the whole precursor was dropped on the layer from up to 32 starts, and the lowest were briefly annealed with the layer. A reaction's own start counts as bound too, unless the potential's way in to it has a hump that would hinder it. A lower start behind such a hump is noted, or listed as a reaction if it binds by over 1.8 eV. Each search's energies count from the lowest, in DFT, of a few forms of the layer alone, among them any lower one that it had itself made. These reactions were searched, unless a note says otherwise: the sort that is fastest on the clean face and up to two others, at the roomiest places that the layer leaves, and the likeliest of a few sorts of attack on the inhibitor. For each, the precursor was lowered into the layer from up to 32 starts, held with its bonds half made, and annealed. The lowest structures were climbed to saddles, or scanned along those bonds. Where the top was low, the precursor was also drawn back out by stages, to look for a higher point on its way in. DFT then converged the best path's top and its products, but didn't follow the path between them. A saddle has a negative curvature in DFT along the reacting bonds, and may have soft unstable motions besides. Where none was reached, the top is a structure that springs held, without the springs' energy, which can lie above or below the true saddle. Where the way in has a top too, the values are for the one whose free energy at 500 K is estimated to be higher, and each rate takes whichever is higher by its own method and temperature. A second learned potential also annealed some of the best structures, and its structure is used where DFT found that clearly lower. A lower pose or path, or another reaction altogether, may exist.", "states": "All of these are r²SCAN+rVV10's, unless a key names another method. An atom's number is its place in the cell, and a bonded neighbour is any atom within about 1.3 times the sum of the covalent radii, which at a saddle can be a mere contact. Energies count from the surface before the step, with any arriving gas far away. A slab's gap and edges are those of the whole thin slab at its k-points, surface states and underside included, so they aren't the material's own. The dipole is the whole cell's, and is positive where its positive end is on top. The room above a site is the mean distance to the inhibitors' nearest heavy atom from points 1.5, 3 and 4.5 Å above it, each counted up to 6 Å. Positions are those of the precursor and the atoms that hold it, with the vacuum along +z.", "rates": "Rates are by transition-state theory, from each named method's energies on r²SCAN+rVV10's structures, with a value for each temperature. The spread is the range of the methods' logarithms. rev-vdW-DF2 and optB88-vdW are close kin, so their agreement shows little. Gases are ideal, with their translation, rigid rotation, symmetry number and spin. Vibrations from the clean face are r²SCAN+rVV10's harmonic ones for the same sort of state without the inhibitor, so they leave out any entropy that crowding takes. Estimated vibrations come from a rule of ours, which turns a gas's rigid motions into soft vibrations and is fitted to calculated ones, so their prefactors are only typical ones. On 919 calculated states, most of them outside that fit, it misses the free energy's thermal part by 12% on average (about 13-fold in a rate at 280 °C), and by far more with bulky ligands, so it's shifted to match a like calculated state where there is one. Every site is taken to cover 0.2 nm², to match the calculated one, to ignore its neighbours and to trap each molecule that strikes it while it's empty. Desorption follows from that by detailed balance. “At once” marks a constant over kT/h, about 10¹³ s⁻¹, where this theory fails and no spread is given. A reaction's rate is how fast an unreacted site is converted for good, if that were its only reaction. A product can fall back until its by-product leaves, or until a further step uses it up, which is assumed to take a second. Only the time that a site spends unreacted is counted, so a rate can exceed that step's. The rate includes the wait for a molecule, so it can't exceed the collisions, and methods that all reach that limit may still differ on the barrier. Tunnelling, other conformers and a weakly bound molecule's free gliding are left out, so the spread isn't the whole error. These are single steps on an ideal face, and not rates of growth."}, "known_errors": ["This method's transition states missed our check against measurements: r²SCAN+rVV10 put 18 of 19, mostly of small molecules on silicon and metals, lower against the gas than experiments do, and was off by 0.38 eV on average (76% of their mean size, or 3.7 decades in a rate at 250 °C), and rev-vdW-DF2 by 0.30 eV (59%). A second check judged r²SCAN+rVV10's mean errors by pass marks that we fixed beforehand. Its measurements are mostly of small molecules, and its desorptions mostly of weakly bound ones, near 200 K. The 55 free-energy barriers to desorption from metals were 22% off, mostly too high, which passes, but is no better than guessing one value for all (rev-vdW-DF2 was 30% off, mostly too low, and misses). Without Au and Ag r²SCAN+rVV10's error is 32%, which would miss. The 31 on bare oxides and graphite were 18% off, which passes (rev-vdW-DF2 was 29% off, and misses). The 20 prefactors of desorption were 1.5 decades off, mostly too high, which only just passes, but is no better than guessing one value for all. The 16 free-energy barriers to a first reaction on metals were 26% off, mostly too low, which misses (rev-vdW-DF2 was 26% off, mostly too low, and misses). The 14 free-energy barriers to a layer's decomposition on metals were 51% off, mostly too high, which misses, and is no better than guessing one value for all (rev-vdW-DF2 was 50% off, and misses). The worst was four times too high, in a perfect layer that left its fragments no free site, and 3 more layers gave no value. The 10 chances that a precursor reacts at a collision were 4.2 decades off, too high in 8, which misses, and is no better than guessing one value for all (rev-vdW-DF2 was 4.0 decades off, too high in 8, and misses). About half of those references are our estimates from the dose that saturates a face, whereas the calculation is for its best site. The 12 chances that H₂ or CH₄ reacts at a collision with a metal were 1.6 decades off, too high in 12, which passes (rev-vdW-DF2 was 1.0 decades off, too high in 10, and passes). The 43 full layers' densities were 27% off, which misses. On metals the outcome was right for 42 of 43 molecules that react on heating, and 18 of 27 that leave whole, which misses. Another 5 of its slowest cases hadn't ended. No rate was checked for a precursor of Mo, Ru or Hf, on a native oxide, or for any precursor on a layer.", "The layer is one packing in a small periodic cell, on an ideal slab, and a missing molecule repeats in every cell. A real layer has a range of gaps, and boundaries and dirt, and can spread aside to make room. A co-reactant can also change it, as by hydrolysing a silane's remaining ligands. So these numbers don't say whether a real film grows. No barrier in a layer has been checked against a measurement.", "Forty cases on layers were searched again, from another seed and with twice the effort. In r²SCAN+rVV10, 76 bound states moved by 0.06 eV on average (5% of the binding), and three were lower by 0.2 to 0.9 eV. 126 reactions' tops moved by 0.15 eV (13% of their mean distance from the gas's level): 12 were lower by 0.2 to 1.3 eV, and 14 higher by 0.2 to 1.0. So the fastest rate at 250 °C moved over a hundredfold on 17 of 75 faces. Both searches share their potentials and their rules for sites, and can miss the same path.", "Outside the rates, energies are electronic ones, extrapolated to no smearing, with no zero-point, thermal or entropy terms and no spin–orbit coupling. They hold for this slab and coverage, and the slab's size wasn't varied for this case.", "These are calculated steps on ideal slabs, and no forecast of whether or where a film grows, even where the methods agree. A rule that we built on such steps called 22 of 50 published cases of selective deposition rightly (44%), where always saying “no selectivity” gets 25."], "doubts": ["Some of these results are doubtful; see the notes after them."], "on_the_full_layer": {"doubts": ["Some of these results are doubtful; see the notes after them."], "the_layer_alone": {"room_above_the_roomiest_site_Å": 2.9, "gap_eV": {"r²SCAN+rVV10": 1.56, "HSE06-D3(BJ)": 2.43}, "band_edges_from_the_vacuum_eV": {"r²SCAN+rVV10": {"highest_filled": -5.82, "lowest_empty": -4.26}, "HSE06-D3(BJ)": {"highest_filled": -6.28, "lowest_empty": -3.86}}, "dipole_e_Å": 0.56}, "binding": {"value": {"quantity": "adsorption energy of the whole precursor, which is negative where it binds", "eV": {"r²SCAN+rVV10": -1.31, "HSE06-D3(BJ)": -1.48, "optB88-vdW": -1.32, "rev-vdW-DF2": -1.12, "ωB97M-V": -1.37}, "agreement": "The slab's 5 methods with dispersion agree on the sign, and span 0.36 eV, or 27% of r²SCAN+rVV10's value."}, "held_by": "bonding of its Mo to an inhibitor's S and bonding of its Cl to the face's Ti", "shortest_distances_Å": {"its Cl to the face's Ti": 2.46, "its Mo to an inhibitor's S": 2.49}, "height_of_its_Mo_above_the_undisturbed_layer's_highest_heavy_atom_Å": -1.5, "bader_charge_of_the_bound_molecule_e": -0.27}, "reactions": [{"sort": "exchange of its Cl with the face's O–H", "equation": "O–H* + MoO₂Cl₂ → O–MoO₂Cl* + HCl"}, {"sort": "an attack at the S that anchors the inhibitor, with a ligand going to the face's Ti", "equation": "[C₄H₉S]* + MoO₂Cl₂ → Cl* + [C₄H₉S]MoO₂Cl"}], "not_searched": ["The clean face's reaction O–H* + MoO₂Cl₂ → O–MoOCl₂(OH)* wasn't searched here.", "The clean face's reaction MoO₂Cl₂ → MoO₂Cl* + Cl* wasn't searched here."], "rates": {"celsius": [250, 400, 550], "gas_pressure_Pa": 10, "log10_collisions_with_a_site_per_second": [4.2, 4.2, 4.1], "the_whole_molecule": {"vibrations": "estimated", "entropy_of_adsorption_J_per_mol_K_at_400_C_and_1_bar": -190, "desorption": {"log10_prefactor_per_second_at_400_C": 17.9, "arrhenius_activation_energy_eV_at_400_C": {"r²SCAN+rVV10": 1.3, "rev-vdW-DF2": 1.1, "optB88-vdW": 1.3, "HSE06-D3(BJ)": 1.46, "ωB97M-V": 1.35}, "log10_rate_constant_per_second": {"r²SCAN+rVV10": [5.4, 8.2, 9.9], "rev-vdW-DF2": [7.2, 9.6, 11.1], "optB88-vdW": [5.3, 8.1, 9.9], "HSE06-D3(BJ)": [3.8, 6.9, 8.9], "ωB97M-V": [4.8, 7.8, 9.6], "spread": [3.4, 2.7, 2.2]}}, "log10_share_of_sites_taken_if_it_did_not_react": {"r²SCAN+rVV10": [-1.2, -4.0, -5.8], "rev-vdW-DF2": [-3.0, -5.5, -7.0], "optB88-vdW": [-1.2, -4.0, -5.8], "HSE06-D3(BJ)": [-0.1, -2.8, -4.8], "ωB97M-V": [-0.7, -3.6, -5.5], "spread": [2.9, 2.7, 2.2]}}, "reactions": [{"equation": "O–H* + MoO₂Cl₂ → O–MoO₂Cl* + HCl"}, {"equation": "[C₄H₉S]* + MoO₂Cl₂ → Cl* + [C₄H₉S]MoO₂Cl, where the inhibitor's group is in square brackets", "note": "Its energy rises all the way to its products, with no transition state.", "vibrations": "estimated", "desorption_of_its_by_product": {"log10_prefactor_per_second_at_400_C": 19.5, "arrhenius_activation_energy_eV_at_400_C": {"r²SCAN+rVV10": 1.43, "rev-vdW-DF2": 1.21, "optB88-vdW": 1.62, "HSE06-D3(BJ)": 1.61, "ωB97M-V": 1.54}, "log10_rate_constant_per_second": {"r²SCAN+rVV10": [5.7, 8.8, 10.8], "rev-vdW-DF2": [7.8, 10.5, 12.1], "optB88-vdW": [3.9, 7.4, 9.6], "HSE06-D3(BJ)": [4.0, 7.5, 9.7], "ωB97M-V": [4.6, 8.0, 10.0], "spread": [3.9, 3.1, 2.5]}}, "log10_chance_that_a_colliding_molecule_reacts_before_it_leaves": {"r²SCAN+rVV10": [-0.1, -0.1, 0.0], "rev-vdW-DF2": [0.0, 0.0, 0.0], "optB88-vdW": [-1.2, -0.7, -0.4], "HSE06-D3(BJ)": [-0.5, -0.3, -0.2], "ωB97M-V": [-0.8, -0.4, -0.2], "spread": [1.2, 0.7, 0.4]}, "log10_rate_per_site_per_second_if_it_were_the_only_reaction": {"r²SCAN+rVV10": [4.1, 4.1, 4.1], "rev-vdW-DF2": [4.2, 4.1, 4.1], "optB88-vdW": [3.0, 3.5, 3.7], "HSE06-D3(BJ)": [3.2, 3.9, 4.0], "ωB97M-V": [3.3, 3.7, 3.9], "spread": [1.2, 0.6, 0.4]}}]}, "notes_on_the_results": {"doubts": ["D3's coefficients for Mo switch near these structures, by a step of about 0.11 eV for each such atom, so HSE06-D3(BJ)'s values are less sure."]}}, "on_the_layer_with_one_molecule_missing": {"doubts": ["Some of these results are doubtful; see the notes after them."], "the_layer_alone": {"room_above_the_roomiest_site_Å": 4.7, "gap_eV": {"r²SCAN+rVV10": 1.53, "HSE06-D3(BJ)": 2.41}, "band_edges_from_the_vacuum_eV": {"r²SCAN+rVV10": {"highest_filled": -5.94, "lowest_empty": -4.41}, "HSE06-D3(BJ)": {"highest_filled": -6.41, "lowest_empty": -4.0}}, "dipole_e_Å": 0.45}, "binding": {"value": {"quantity": "adsorption energy of the whole precursor, which is negative where it binds", "eV": {"r²SCAN+rVV10": -1.53, "HSE06-D3(BJ)": -1.5, "optB88-vdW": -1.46, "rev-vdW-DF2": -1.26, "ωB97M-V": -1.52}, "agreement": "The slab's 5 methods with dispersion agree on the sign, and span 0.27 eV, or 18% of r²SCAN+rVV10's value."}, "held_by": "bonding of its Mo to an inhibitor's S, bonding of its Cl to the face's Ti, bonding of its O to the face's Ti and bonding of its Mo to the face's O", "shortest_distances_Å": {"its O to the face's Ti": 2.15, "its Cl to the face's Ti": 2.49, "its Mo to an inhibitor's S": 2.5}, "height_of_its_Mo_above_the_undisturbed_layer's_highest_heavy_atom_Å": -0.5, "bader_charge_of_the_bound_molecule_e": -0.26, "changes_among_the_surface's_own_bonds": "Ti67–O91 formed", "notes": ["HSE06-D3(BJ)'s values are less sure, since the program warned of the bound precursor (dispersion reference change)."]}, "reactions": [{"sort": "exchange of its Cl with the face's O–H", "equation": "O–H* + MoO₂Cl₂ → O–MoO₂Cl* + HCl", "outcome": "DFT converged a saddle, which in the learned potential leads from the whole precursor to the products. On the way in between the inhibitors, the potential found no hump that lay above both its own top of the reaction and a level 1.1 eV under the gas.", "values": [{"quantity": "energy of the saddle, from the layer and the gas apart", "eV": {"r²SCAN+rVV10": -0.36, "HSE06-D3(BJ)": -0.45, "optB88-vdW": -0.32, "rev-vdW-DF2": -0.15, "ωB97M-V": -0.22}, "agreement": "The slab's 5 methods with dispersion agree on the sign, and span 0.30 eV, or 83% of r²SCAN+rVV10's value."}, {"quantity": "barrier, from the bound precursor to the saddle", "eV": {"r²SCAN+rVV10": 1.16, "HSE06-D3(BJ)": 1.05, "optB88-vdW": 1.14, "rev-vdW-DF2": 1.11, "ωB97M-V": 1.3}, "agreement": "The slab's 5 methods with dispersion span 0.25 eV, or 22% of r²SCAN+rVV10's value."}, {"quantity": "that top less the same reaction's on the clean face, each from its own reactants apart, in its own cell and at its own best site, which needn't be the same one", "eV": {"r²SCAN+rVV10": 0.51, "HSE06-D3(BJ)": 0.62, "optB88-vdW": 0.46, "rev-vdW-DF2": 0.47, "ωB97M-V": 0.56}, "agreement": "The slab's 5 methods with dispersion agree on the sign, and span 0.16 eV, or 31% of r²SCAN+rVV10's value."}, {"quantity": "reaction energy with all the products on the surface, from the layer and the gas apart", "eV": {"r²SCAN+rVV10": -0.62, "HSE06-D3(BJ)": -0.78, "optB88-vdW": -0.61, "rev-vdW-DF2": -0.44, "ωB97M-V": -0.63}, "agreement": "The slab's 5 methods with dispersion agree on the sign, and span 0.34 eV, or 55% of r²SCAN+rVV10's value."}, {"quantity": "reaction energy with its last product in the gas, from the layer and the gas apart", "eV": {"r²SCAN+rVV10": -0.36, "HSE06-D3(BJ)": -0.54, "optB88-vdW": -0.34, "rev-vdW-DF2": -0.22, "ωB97M-V": -0.39}, "agreement": "The slab's 5 methods with dispersion agree on the sign, and span 0.32 eV, or 89% of r²SCAN+rVV10's value."}], "states": [{"state": "the reaction's top", "energy_eV": -0.36, "lengths_Å": {"H109–Cl158": 1.42, "Mo154–O108": 1.89, "O108–H109": 1.41, "Mo154–Cl158": 2.74}, "height_of_its_Mo_above_the_undisturbed_layer's_highest_heavy_atom_Å": -0.4, "other_changes_among_the_surface's_own_bonds": "Ti67–O91 formed, and Ti28–O108 parted", "bonded_neighbours_Å": {"O108": "Mo154 1.89, Ti49 1.94", "H109": "Cl158 1.42", "Mo154": "O155 1.66, O156 1.74, O108 1.89, Cl157 2.28, Cl158 2.74", "Cl158": "H109 1.42, Mo154 2.74"}, "bader_charges_e": {"O108": -1.12, "H109": 0.48, "Mo154": 2.59, "Cl158": -0.47}, "gap_eV": {"r²SCAN+rVV10": 1.27, "HSE06-D3(BJ)": 2.04}, "dipole_e_Å": 0.24}, {"state": "the products on the surface", "energy_eV": -0.62, "lengths_Å": {"H109–Cl158": 1.29, "Mo154–O108": 1.79, "O108–H109": 2.89, "Mo154–Cl158": 3.23}, "height_of_its_Mo_above_the_undisturbed_layer's_highest_heavy_atom_Å": -0.3, "other_changes_among_the_surface's_own_bonds": "Ti67–O91 formed, and Ti28–O108 parted", "bonded_neighbours_Å": {"O108": "Mo154 1.79, Ti49 1.94", "H109": "Cl158 1.29", "Mo154": "O155 1.67, O156 1.75, O108 1.79, Cl157 2.27", "Cl158": "H109 1.29"}, "bader_charges_e": {"O108": -1.05, "H109": 0.33, "Mo154": 2.61, "Cl158": -0.32}, "gap_eV": {"r²SCAN+rVV10": 1.46, "HSE06-D3(BJ)": 2.33}, "dipole_e_Å": 0.34}, {"state": "the surface without what leaves", "energy_eV": -0.36, "lengths_Å": {"Mo154–O108": 1.78}, "height_of_its_Mo_above_the_undisturbed_layer's_highest_heavy_atom_Å": -0.3, "other_changes_among_the_surface's_own_bonds": "Ti67–O91 formed, and Ti28–O108 parted", "bonded_neighbours_Å": {"O108": "Mo154 1.78, Ti49 1.96", "Mo154": "O155 1.67, O156 1.75, O108 1.78, Cl157 2.26"}, "bader_charges_e": {"O108": -1.03, "Mo154": 2.61}, "gap_eV": {"r²SCAN+rVV10": 1.42, "HSE06-D3(BJ)": 2.24}, "dipole_e_Å": 0.31}]}, {"sort": "an attack at the S that anchors the inhibitor, with a ligand going to the face's Ti", "equation": "[C₄H₉S]* + MoO₂Cl₂ → Cl* + [C₄H₉S]MoO₂Cl", "outcome": "Its products lie above any top that was found, so it rises to them.", "values": [{"quantity": "reaction energy with its last product in the gas, from the layer and the gas apart", "eV": {"r²SCAN+rVV10": -0.06, "HSE06-D3(BJ)": 0.06, "optB88-vdW": 0.08, "rev-vdW-DF2": -0.07, "ωB97M-V": 0.04}, "agreement": "The slab's 5 methods with dispersion disagree on the sign, and span 0.15 eV, about a value near zero."}], "notes": ["HSE06-D3(BJ)'s values are less sure, since the program warned of the products on the surface (dispersion reference change)."], "states": [{"state": "the surface without what leaves", "energy_eV": -0.06, "lengths_Å": {"Cl157–Ti67": 2.22}, "bonded_neighbours_Å": {"Ti67": "O38 1.78, O24 1.83, O74 1.83, Cl157 2.22", "Cl157": "Ti67 2.22"}, "bader_charges_e": {"Ti67": 2.23, "Cl157": -0.58}, "gap_eV": {"r²SCAN+rVV10": 1.51, "HSE06-D3(BJ)": 2.39}, "dipole_e_Å": 0.19}], "positions_Å": {"the surface without what leaves": "O24 6.79 8.00 15.70; O38 4.17 9.04 16.38; Ti67 5.09 7.53 16.17; O74 4.35 6.75 14.69; Cl157 4.92 6.51 18.13"}}], "not_searched": ["The clean face's reaction O–H* + MoO₂Cl₂ → O–MoOCl₂(OH)* wasn't searched here.", "The clean face's reaction MoO₂Cl₂ → MoO₂Cl* + Cl* wasn't searched here."], "rates": {"celsius": [250, 400, 550], "gas_pressure_Pa": 10, "log10_collisions_with_a_site_per_second": [4.2, 4.2, 4.1], "the_whole_molecule": {"vibrations": "estimated", "entropy_of_adsorption_J_per_mol_K_at_400_C_and_1_bar": -190, "desorption": {"log10_prefactor_per_second_at_400_C": 17.9, "arrhenius_activation_energy_eV_at_400_C": {"r²SCAN+rVV10": 1.51, "rev-vdW-DF2": 1.24, "optB88-vdW": 1.44, "HSE06-D3(BJ)": 1.48, "ωB97M-V": 1.5}, "log10_rate_constant_per_second": {"r²SCAN+rVV10": [3.3, 6.6, 8.6], "rev-vdW-DF2": [5.9, 8.6, 10.3], "optB88-vdW": [4.0, 7.1, 9.1], "HSE06-D3(BJ)": [3.6, 6.8, 8.8], "ωB97M-V": [3.4, 6.7, 8.7], "spread": [2.6, 2.0, 1.7]}}, "log10_share_of_sites_taken_if_it_did_not_react": {"r²SCAN+rVV10": [-0.1, -2.4, -4.5], "rev-vdW-DF2": [-1.7, -4.4, -6.2], "optB88-vdW": [-0.2, -3.0, -5.0], "HSE06-D3(BJ)": [-0.1, -2.7, -4.7], "ωB97M-V": [-0.1, -2.5, -4.6], "spread": [1.6, 2.0, 1.7]}}, "reactions": [{"equation": "O–H* + MoO₂Cl₂ → O–MoO₂Cl* + HCl", "vibrations": "from the clean face and estimated", "over_its_transition_state_from_the_bound_molecule": {"log10_prefactor_per_second_at_400_C": 13.2, "log10_rate_constant_per_second": {"r²SCAN+rVV10": [2.0, 4.5, 6.1], "rev-vdW-DF2": [2.5, 4.9, 6.4], "optB88-vdW": [2.2, 4.6, 6.2], "HSE06-D3(BJ)": [3.1, 5.3, 6.8], "ωB97M-V": [0.7, 3.5, 5.2], "spread": [2.4, 1.8, 1.6]}}, "log10_rate_per_site_per_second_if_it_were_the_only_reaction": {"r²SCAN+rVV10": [1.9, 2.0, 1.5], "rev-vdW-DF2": [0.8, 0.4, 0.2], "optB88-vdW": [2.0, 1.7, 1.3], "HSE06-D3(BJ)": [3.0, 2.7, 2.1], "ωB97M-V": [0.6, 1.0, 0.7], "spread": [2.4, 2.3, 1.9]}}, {"equation": "[C₄H₉S]* + MoO₂Cl₂ → Cl* + [C₄H₉S]MoO₂Cl, where the inhibitor's group is in square brackets", "note": "Its energy rises all the way to its products, with no transition state.", "vibrations": "estimated", "log10_chance_that_a_colliding_molecule_reacts_before_it_leaves": {"r²SCAN+rVV10": [0.0, 0.0, 0.0], "rev-vdW-DF2": [0.0, 0.0, 0.0], "optB88-vdW": [-0.1, 0.0, 0.0], "HSE06-D3(BJ)": [0.0, 0.0, 0.0], "ωB97M-V": [0.0, 0.0, 0.0], "spread": [0.1, 0.0, 0.0]}, "log10_rate_per_site_per_second_if_it_were_the_only_reaction": {"r²SCAN+rVV10": [4.2, 4.2, 4.1], "rev-vdW-DF2": [4.2, 4.2, 4.1], "optB88-vdW": [4.1, 4.1, 4.1], "HSE06-D3(BJ)": [4.1, 4.1, 4.1], "ωB97M-V": [4.1, 4.1, 4.1], "spread": [0.1, 0.1, 0.0]}}]}, "notes_on_the_results": {"doubts": ["D3's coefficients for Mo switch near these structures, by a step of about 0.10 eV for each such atom, so HSE06-D3(BJ)'s values are less sure."]}}, "notes_on_the_results": {"doubts": ["This is one patch of 1.5 nm² of one glass, whose sites differ from each other and from other patches'. It has a hollow about 5 Å deep."]}, "run_times": ["annealing of the layer with the learned potential PET-MAD and D3(BJ), 2 runs (153 to 165 atoms): 494 to 611 s each on 16 vCPUs (AMD EPYC, Intel Xeon).", "search for the precursor's poses on the layer with the learned potential PET-MAD and D3(BJ), 2 runs (158 to 170 atoms): 983 to 1,216 s each on 16 vCPUs (AMD EPYC).", "search for the precursor's reaction in the layer with the learned potential PET-MAD and D3(BJ), 4 runs (158 to 170 atoms): 2,283 to 3,937 s each on 16 vCPUs (AMD EPYC).", "r²SCAN+rVV10 relaxation of a molecule in the DFT code, with the learned potential PET-MAD choosing the steps, 4 runs (2 to 18 atoms): 15 to 78 s each on 8 vCPUs (AMD EPYC, Intel Xeon).", "r²SCAN+rVV10 single point of a molecule in the DFT code, with a search for lower electronic states, 4 runs (2 to 18 atoms): 16 to 86 s each on 8 vCPUs (AMD EPYC).", "r²SCAN+rVV10 relaxation, with the learned potential PET-MAD choosing the steps, 20 runs (140 to 170 atoms): 38 to 468 s each on 16 vCPUs (AMD EPYC).", "anneals by molecular dynamics, and relaxations with a learned potential, and not DFT, 6 runs (158 to 170 atoms): 58 to 135 s each on one shared H100.", "r²SCAN+rVV10 single point, with a search for lower electronic states, 16 runs (140 to 170 atoms): 115 to 328 s each on 16 vCPUs (AMD EPYC, Intel Xeon).", "r²SCAN+rVV10 search for a saddle in the DFT code, with the learned potential PET-MAD choosing the steps, 3 runs (158 to 170 atoms): 142 to 199 s each on 16 vCPUs (AMD EPYC).", "r²SCAN+rVV10 held relaxation, with the learned potential PET-MAD choosing the steps, 3 runs (158 to 170 atoms): 96 to 144 s each on 16 vCPUs (AMD EPYC).", "rev-vdW-DF2 single point, with a search for lower electronic states, 2 runs (153 to 165 atoms): 82 to 100 s each on 16 vCPUs (AMD EPYC).", "optB88-vdW single point, with a search for lower electronic states, 2 runs (153 to 165 atoms): 76 to 81 s each on 16 vCPUs (AMD EPYC).", "HSE06-D3(BJ) single point, with a search for lower electronic states, 2 runs (153 to 165 atoms): 23 to 24 s each on one H200.", "ωB97M-V single point, with a search for lower electronic states, 2 runs (153 to 165 atoms): 47 to 58 s each on one H200.", "rev-vdW-DF2 single point of a molecule in the DFT code, with a search for lower electronic states, 4 runs (2 to 18 atoms): 15 to 65 s each on 8 vCPUs (AMD EPYC, Intel Xeon).", "optB88-vdW single point of a molecule in the DFT code, with a search for lower electronic states, 4 runs (2 to 18 atoms): 11 to 59 s each on 8 vCPUs (AMD EPYC).", "HSE06-D3(BJ) single point of a molecule in the DFT code, with a search for lower electronic states, 2 runs (2 to 5 atoms): 14 to 23 s each on 8 vCPUs (AMD EPYC).", "ωB97M-V single point of a molecule in the DFT code, with a search for lower electronic states, 2 runs (2 to 5 atoms): 35 to 38 s each on 8 vCPUs (AMD EPYC).", "HSE06-D3(BJ) single point of a molecule in the DFT code, with a search for lower electronic states, 2 runs (18 atoms): 12 to 17 s each on one H200.", "ωB97M-V single point of a molecule in the DFT code, with a search for lower electronic states, 2 runs (18 atoms): 18 to 19 s each on one H200.", "rev-vdW-DF2 single points on 7 structures in the DFT code, with a search for lower electronic states, 2 runs (158 to 170 atoms): 579 to 618 s each on 16 vCPUs (AMD EPYC).", "optB88-vdW single points on 7 structures in the DFT code, with a search for lower electronic states, 2 runs (158 to 170 atoms): 655 to 788 s each on 16 vCPUs (AMD EPYC).", "HSE06-D3(BJ) single points on 7 structures in the DFT code, with a search for lower electronic states, 2 runs (158 to 170 atoms): 147 to 185 s each on one H200.", "ωB97M-V single points on 7 structures in the DFT code, with a search for lower electronic states, 2 runs (158 to 170 atoms): 348 to 385 s each on one H200."]}